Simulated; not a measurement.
{"formula": "LiMg2In3", "space_group": "Cmmm", "property": "plasma frequency and Fermi velocity", "method": {"name": "r²SCAN", "program": "The DFT code and BoltzTraP2 26.3.1", "known_error": "In our tests on 28 metals, its plasma frequencies missed the measured ones by 13% in the median and were mostly too high, most of all in the magnets Fe and FeSn, at 1.7 and 2.6 times the measured."}, "notes": ["The sums over the Fermi surface are at 300 K, without spin–orbit coupling. The plasma frequency is Drude's, unscreened. All electrons are taken to have one mean free path λ, which isn't calculated. Correlations that make electrons heavier are left out."], "caution": "Some of these results are doubtful; see the notes after them.", "structure": {"cell": {"a": 4.482, "b": 13.448, "c": 8.706}, "sites": [["Li", "4i", 0, 0.3331, 0], ["Mg", "2a", 0, 0, 0], ["Mg", "2d", 0, 0, 0.5], ["Mg", "4j", 0, 0.3335, 0.5], ["In", "4l", 0, 0.5, 0.2478], ["In", "8n", 0, 0.1679, 0.245]], "relaxed_in": "r²SCAN", "starting_structure": "a calculated one from the Alexandria database"}, "values": {"plasma_frequency_eV": 7.81, "rms_fermi_velocity_1e5_m_per_s": 12.5, "resistivity_times_mean_free_path_1e-16_ohm_m2": 10.7, "lowest_plasma_frequency_eV": 7.25, "highest_plasma_frequency_eV": 8.35, "resistivity_times_mean_free_path_along_best_axis_1e-16_ohm_m2": 9.62, "resistivity_times_mean_free_path_along_worst_axis_1e-16_ohm_m2": 11.7}, "ground_state": {"method": "r²SCAN", "program": "dft", "energy_above_hull_meV_per_atom": 10, "magnetic_order": "none"}, "notes_on_the_results": {"notes": ["The plasma frequency is 8.35 eV along a, 7.79 along b and 7.25 along c, with a root mean square of 7.81. On their own k-mesh, these sums have 0.33 states per eV and atom at the Fermi level.", "The resistivity times λ is 9.62 × 10⁻¹⁶ Ω m² along a, 10.9 along b and 11.7 along c, with a harmonic mean of 10.7.", "A check of the slopes at some points suggests that the interpolation makes the plasma frequency about 4% too low."]}, "run_times": {"this_property": ["r²SCAN single point with band energies, 22 runs (12 atoms, 162 k-points): from 9 s (bands at 344 k-points) to 58 s (bands at 320 k-points) on 16 vCPUs, summing to 10 min.", "BoltzTraP2, band interpolation and Boltzmann transport, 5 runs (12 atoms): from 11 s (9 bands, 66 irreducible k-points) to 44 s (10 bands, 2,423 irreducible k-points) on 4 vCPUs (AMD EPYC), summing to 1.7 min.", "BoltzTraP2, band interpolation and Boltzmann transport, 2 runs (12 atoms): 2.1 min (9 bands, 6,380 irreducible k-points) and 11 min (10 bands, 13,338 irreducible k-points) on 32 vCPUs (AMD EPYC).", "Together these used 9.6 vCPU-hours."]}}